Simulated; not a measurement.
{"property": "hyperfine couplings of a paramagnetic defect, as ESR and ENDOR would see them", "host": "zinc-blende GaAs", "formula": "GaAs", "defect": "As on a site of Ga next to a vacancy of Ga", "symbol": "As_Ga–v_Ga", "charge": 0, "spin_S": "1/2", "method": "Every coupling is calculated by DFT, and not measured, in the plane-wave PAW program VASP 6.6.1 (a patched build), with the tensors as in Szász, Hornos, Marsman and Gali (Phys. Rev. B 88, 075202). Each is under its method's name: the screened hybrid HSE06; DD-PBE0, an unscreened hybrid with a share of 1/ε∞ = 0.086 of exact exchange (with ε∞ from r²SCAN in our DFT code); the meta-GGA r²SCAN; or the GGA PBEsol. With less exact exchange a trapped carrier tends to spread further. The cell has 216 sites, on r²SCAN's lattice from our DFT code, with one mean-value k-point, a cutoff of 280 eV and the PAW files As_GW and Ga_GW. The starting structure and the spin came from an earlier search over sites, shapes and spins, in r²SCAN and HSE06 in our DFT code. HSE06 relaxed it at that spin, aiming at forces under 0.05 eV/Å. Each method was then made self-consistent at that one structure and spin, from HSE06's orbitals. To show the one k-point's error, which is probably smaller in the hybrids, PBEsol was also run on a 2×2×2 Monkhorst–Pack mesh. It leaves out the frozen core's polarisation at As and Ga. No quadrupole coupling is given for Ga, as the field gradient there depends too much on the PAW file or on spin–orbit coupling. The calculation is scalar-relativistic, with no spin–orbit coupling, and so has no g shift and no orbital term. It has no vibrations either. Nuclear spins, moments and abundances are from EasySpin's table, after Stone (IAEA INDC(NDS)-0658 and 0650).", "lab_check": "For nuclei other than transition-metal guests' own, the method passed its check against 73 measured couplings of 45 centres: HSE06's median error in a coupling's size was 7%, with 65 within 30%. DD-PBE0's was 7%, r²SCAN's 10% and PBEsol's 19%. HSE06's median error in 16 measured quadrupole couplings' sizes was 8%, and 58 of 71 centres had the point group of their source's model. Signs weren't checked, and many of the measured values were read from abstracts or from others' tables. Another 8 measured centres have no finished calculation.", "known_error": "In tests in HSE06 on a few centres, the largest coupling of the atom with the most spin changed by up to 7% in a cell twice as large (5 centres, in SiC, AlN, Si₃N₄ and HfO₂), by up to 3% with a higher cutoff and finer grids (9 centres), and by under 1% when relaxed further (10). In the first two of those tests, weaker couplings changed by up to 11% and 6%. All of those were at the Γ point. For five more centres in smaller cells of InGaZnO₄, In₂O₃ and ZnO, three of them at a mean-value point, the higher cutoff and finer grids changed none by over 4%. In narrower gaps the spin reaches further, and the errors are larger: for Se⁺ in Si, in PBEsol, 512 sites on a mesh changed the nearest Si's coupling by about 20%, and a weaker one by over a factor of two. Each PAW file was tested on a few small radicals or free ions, against all-electron X2C in PySCF in the same functional, with the coupling's operator by our own code. Each isotope below has VASP's error in a for the worst test with s-like spin, and for the worst with pure p or d spin, whose a comes from polarisation alone, where there was such a test. Those errors are percentages of the all-electron HSE06 value, and a positive one lies on the side away from zero. With p or d spin, much of r²SCAN's and PBEsol's difference from HSE06 in a is this error in the core's treatment, so b and the atoms' spins compare the functionals more fairly. The field gradients weren't tested in that way. Quadrupole couplings of B, Zn, Ga, Ge and In may be somewhat off. Searching 61 defects again, with three times the random moves, found a lower state at 7 of their 183 stable charges (4%).", "definitions": "Couplings are for H = S·A·I, with the state's whole spin S, and include the sign of the isotope's magnetic moment. The isotropic part a is the contact term. The axial part b is half of the dipolar principal value of largest size, so an axial tensor has a + 2b along its axis and a − b across it. At g = 2, 28.0 MHz splits a line by 1 mT. Vzz is the electric field gradient's principal value of largest size, and η is |Vxx − Vyy|/|Vzz|. In the methods other than HSE06, b and Vzz are from the principal values whose axes lie nearest to HSE06's. An atom's spin is the net spin, in electrons, of all the space that is nearer to it than to any other atom, so a vacancy's is shared among its neighbours. The parts by angular momentum are those within its PAW sphere, which misses much of a diffuse orbital and can take in some of a neighbour's. Places are in Å from the defect's middle. They and the axes are in the Cartesian frame of the primitive cell below. A small v is a vacancy.", "notes": ["In HSE06 12% of the net spin lies on the half of the cell's atoms that are furthest from the defect and from its main spins, so its couplings probably depend on the cell's size.", "In PBEsol on the mesh a level is partly filled, or a filled one lies above an empty one, so there the state isn't a gapped ground state at this spin."], "structure_in_HSE06": {"in_words": "One As lies on a 4-fold site of Ga, with 4 As at 2.48 Å. A 4-fold site of Ga is empty, 3.97 Å from the As. A host's atom between the sites, with an empty site beside it, has sometimes just swung aside, with its bonds whole.", "atoms_as_element_x_y_z_spin": ["As -1.41 1.40 -0.03 0.00", "As 0.19 -0.15 -1.14 0.01", "As 2.66 -2.59 -1.25 0.04", "As 0.19 -2.64 1.31 0.05", "As 2.80 -0.06 1.39 0.48", "As -0.03 2.83 1.44 0.00", "As -2.82 0.01 1.46 0.00", "As -2.87 2.88 -1.38 0.00"]}, "spin_on_all_atoms_by_element": {"HSE06": {"As": 0.87, "Ga": 0.13}, "DD-PBE0": {"As": 0.85, "Ga": 0.15}, "r²SCAN": {"As": 0.86, "Ga": 0.14}, "PBEsol": {"As": 0.83, "Ga": 0.17}, "PBEsol on the mesh": {"As": 0.82, "Ga": 0.17}}, "isotopes": {"⁷⁵As": {"I": "3/2", "γ/2π_MHz/T": 7.315, "Q_barn": 0.314, "natural_abundance_percent": 100.0, "tests_on_radicals": {"with s-like spin": {"all_electron_a_in_HSE06_MHz": 1127, "VASP's_error_percent": {"HSE06": 2, "r²SCAN": -3, "PBEsol": 3}}, "with pure p spin": {"all_electron_a_in_HSE06_MHz": -25.0, "VASP's_error_percent": {"HSE06": 43, "r²SCAN": 218, "PBEsol": -30}}, "VASP's_error_in_b_in_HSE06_percent": 1}}, "⁶⁹Ga": {"I": "3/2", "γ/2π_MHz/T": 10.248, "Q_barn": 0.171, "natural_abundance_percent": 60.108, "tests_on_radicals": {"with s-like spin": {"all_electron_a_in_HSE06_MHz": 1783, "VASP's_error_percent": {"HSE06": 1, "r²SCAN": -4, "PBEsol": 1}}, "with pure p spin": {"all_electron_a_in_HSE06_MHz": -310, "VASP's_error_percent": {"HSE06": 6, "r²SCAN": 39, "PBEsol": 2}}, "VASP's_error_in_b_in_HSE06_percent": 3}}}, "about_the_shells": "No symmetry was imposed on the runs. The approximate point group has those of the crystal's operations that keep the nearby atoms within 0.07 Å (0.2 Å in a flexible network, if its bonds match), and the main spins and their couplings within 15%, in HSE06 or on a mesh if one was run. Spins and tensors are averaged over it, since the supercell and its k-point often have less symmetry than the defect. Where they split like nuclei by more than that, the group found is too low. A shell is the nuclei of one element that lie about as far from the defect's middle and whose principal values match within about 5% of the largest, by symmetry or by chance. Its values are their mean, and its place, neighbours and axis are those of one of them. Only the defect's own atoms, those with the most spin and the most strongly coupled are given, and none that lies nearly as close to the defect's image in the next cell. The values are for one frozen structure, whose spin can be gathered on fewer atoms than ESR finds. A real centre that hops or tunnels between like distortions shows their average, and one on another of the host's sites may differ.", "approximate_point_group": "C1", "shells": [{"nucleus": "⁷⁵As", "count": 1, "role": "the defect's own", "caution": "Some of these results are doubtful; see the notes after them.", "place_Å": "-1.41 1.40 -0.03", "from_the_nearest_atom_with_the_most_spin_Å": 4.67, "neighbours": "4 As at 2.48 Å", "spin_on_each_atom": {"HSE06": -0.001, "DD-PBE0": 0.0, "r²SCAN": 0.0, "PBEsol": 0.0, "PBEsol on the mesh": 0.0}, "isotropic_a_MHz": {"HSE06": -9.51, "DD-PBE0": -6.43, "r²SCAN": -5.36, "PBEsol": -3.73, "PBEsol on the mesh": -6.33}, "axial_b_MHz": {"HSE06": 0.28, "DD-PBE0": 0.19, "r²SCAN": 0.21, "PBEsol": -0.03, "PBEsol on the mesh": 0.09}, "principal_values_in_HSE06_MHz": [-10.0, -9.55, -8.94], "quadrupole_coupling_eQVzz/h_MHz": {"HSE06": -52.5, "DD-PBE0": -47.0, "r²SCAN": -47.1, "PBEsol": -42.9, "PBEsol on the mesh": -40.9}, "η_in_HSE06": 0.18, "notes_on_the_results": {"caution": ["Between the one k-point and the mesh, PBEsol differs by over a third in this shell's largest hyperfine coupling, so every method is rough there."]}}, {"nucleus": "⁷⁵As", "count": 1, "role": "the one with the most spin in HSE06", "caution": "Some of these results are doubtful; see the notes after them.", "place_Å": "2.80 -0.06 1.39", "neighbours": "3 Ga at 2.43 to 2.46 Å", "spin_on_each_atom": {"HSE06": 0.482, "DD-PBE0": 0.378, "r²SCAN": 0.409, "PBEsol": 0.298, "PBEsol on the mesh": 0.251}, "spin_in_its_sphere_in_HSE06": {"s": 0.021, "p": 0.242, "d": -0.001}, "isotropic_a_MHz": {"HSE06": 378, "DD-PBE0": 288, "r²SCAN": 329, "PBEsol": 255, "PBEsol on the mesh": 203}, "axial_b_MHz": {"HSE06": 162, "DD-PBE0": 127, "r²SCAN": 139, "PBEsol": 99.5, "PBEsol on the mesh": 80.5}, "principal_values_in_HSE06_MHz": [701, 217, 215], "axis_of_b_in_HSE06": "0.58 0.61 0.55", "quadrupole_coupling_eQVzz/h_MHz": {"HSE06": 91.2, "DD-PBE0": 54.1, "r²SCAN": 58.7, "PBEsol": 29.1, "PBEsol on the mesh": 10.8}, "η_in_HSE06": 0.14, "notes_on_the_results": {"caution": ["Between the one k-point and the mesh, PBEsol differs by over a third in this shell's quadrupole coupling, so every method is rough there."]}}, {"nucleus": "⁷⁵As", "count": 1, "place_Å": "0.19 -2.64 1.31", "from_the_nearest_atom_with_the_most_spin_Å": 3.67, "neighbours": "3 Ga at 2.41 to 2.45 Å", "spin_on_each_atom": {"HSE06": 0.049, "DD-PBE0": 0.056, "r²SCAN": 0.055, "PBEsol": 0.056, "PBEsol on the mesh": 0.07}, "spin_in_its_sphere_in_HSE06": {"s": 0.005, "p": 0.024, "d": 0.001}, "isotropic_a_MHz": {"HSE06": 106, "DD-PBE0": 102, "r²SCAN": 118, "PBEsol": 98.3, "PBEsol on the mesh": 129}, "axial_b_MHz": {"HSE06": 16.0, "DD-PBE0": 18.5, "r²SCAN": 18.3, "PBEsol": 18.5, "PBEsol on the mesh": 19.8}, "principal_values_in_HSE06_MHz": [138, 90.9, 89.4], "axis_of_b_in_HSE06": "0.65 0.73 -0.20", "quadrupole_coupling_eQVzz/h_MHz": {"HSE06": -49.6, "PBEsol": -40.7, "PBEsol on the mesh": -28.6}, "η_in_HSE06": 0.14}, {"nucleus": "⁷⁵As", "count": 1, "caution": "Some of these results are doubtful; see the notes after them.", "place_Å": "2.66 -2.59 -1.25", "from_the_nearest_atom_with_the_most_spin_Å": 3.66, "neighbours": "3 Ga at 2.42 to 2.45 Å", "spin_on_each_atom": {"HSE06": 0.04, "DD-PBE0": 0.039, "r²SCAN": 0.037, "PBEsol": 0.035, "PBEsol on the mesh": 0.043}, "spin_in_its_sphere_in_HSE06": {"s": 0.004, "p": 0.02, "d": 0.001}, "isotropic_a_MHz": {"HSE06": 76.0, "DD-PBE0": 56.3, "r²SCAN": 69.9, "PBEsol": 43.3, "PBEsol on the mesh": 57.5}, "axial_b_MHz": {"HSE06": 12.9, "DD-PBE0": 12.7, "r²SCAN": 12.2, "PBEsol": 11.4, "PBEsol on the mesh": 10.2}, "principal_values_in_HSE06_MHz": [102, 63.7, 62.7], "axis_of_b_in_HSE06": "-0.13 0.75 0.64", "quadrupole_coupling_eQVzz/h_MHz": {"HSE06": -41.5, "DD-PBE0": -39.7, "r²SCAN": -40.7, "PBEsol": -36.8, "PBEsol on the mesh": -23.9}, "η_in_HSE06": 0.25, "notes_on_the_results": {"caution": ["Between the one k-point and the mesh, PBEsol differs by over a third in this shell's quadrupole coupling, so every method is rough there."]}}, {"nucleus": "⁷⁵As", "count": 1, "place_Å": "5.64 2.83 1.44", "from_the_nearest_atom_with_the_most_spin_Å": 4.05, "neighbours": "4 Ga at 2.45 to 2.48 Å", "spin_on_each_atom": {"HSE06": 0.048, "DD-PBE0": 0.047, "r²SCAN": 0.048, "PBEsol": 0.044, "PBEsol on the mesh": 0.034}, "spin_in_its_sphere_in_HSE06": {"s": 0.001, "p": 0.028}, "isotropic_a_MHz": {"HSE06": 21.1, "DD-PBE0": 15.5, "r²SCAN": 25.9, "PBEsol": 17.6, "PBEsol on the mesh": 14.9}, "axial_b_MHz": {"HSE06": 19.5, "DD-PBE0": 19.0, "r²SCAN": 19.6, "PBEsol": 17.5, "PBEsol on the mesh": 12.8}, "principal_values_in_HSE06_MHz": [60.2, 2.1, 1.06], "axis_of_b_in_HSE06": "0.63 0.68 0.37", "quadrupole_coupling_eQVzz/h_MHz": {"HSE06": 14.4, "DD-PBE0": 12.1, "r²SCAN": 12.4, "PBEsol": 9.37, "PBEsol on the mesh": 7.17}, "η_in_HSE06": 0.46}, {"nucleus": "⁶⁹Ga", "count": 1, "place_Å": "1.41 1.32 2.84", "from_the_nearest_atom_with_the_most_spin_Å": 2.43, "neighbours": "4 As at 2.43 to 2.52 Å", "spin_on_each_atom": {"HSE06": 0.017, "DD-PBE0": 0.016, "r²SCAN": 0.014, "PBEsol": 0.016, "PBEsol on the mesh": 0.013}, "spin_in_its_sphere_in_HSE06": {"s": -0.003, "p": 0.006, "d": 0.008}, "isotropic_a_MHz": {"HSE06": -49.4, "DD-PBE0": -32.1, "r²SCAN": -35.7, "PBEsol": -15.0, "PBEsol on the mesh": -14.6}, "axial_b_MHz": {"HSE06": 5.29, "DD-PBE0": 4.5, "r²SCAN": 4.4, "PBEsol": 3.76, "PBEsol on the mesh": 2.96}, "principal_values_in_HSE06_MHz": [-56.4, -53.1, -38.9], "axis_of_b_in_HSE06": "-0.58 0.63 0.51"}, {"nucleus": "⁷⁵As", "count": 1, "caution": "Some of these results are doubtful; see the notes after them.", "place_Å": "5.64 0.01 4.27", "from_the_nearest_atom_with_the_most_spin_Å": 4.05, "neighbours": "4 Ga at 2.45 to 2.47 Å", "spin_on_each_atom": {"HSE06": 0.041, "DD-PBE0": 0.039, "r²SCAN": 0.04, "PBEsol": 0.036, "PBEsol on the mesh": 0.031}, "spin_in_its_sphere_in_HSE06": {"s": 0.001, "p": 0.023}, "isotropic_a_MHz": {"HSE06": 20.0, "DD-PBE0": 14.7, "r²SCAN": 22.8, "PBEsol": 16.0, "PBEsol on the mesh": 12.6}, "axial_b_MHz": {"HSE06": 16.1, "DD-PBE0": 15.3, "r²SCAN": 16.0, "PBEsol": 13.9, "PBEsol on the mesh": 11.7}, "principal_values_in_HSE06_MHz": [52.2, 4.22, 3.59], "axis_of_b_in_HSE06": "0.62 0.47 0.62", "quadrupole_coupling_eQVzz/h_MHz": {"HSE06": 9.98, "DD-PBE0": 8.01, "r²SCAN": 8.02, "PBEsol": 7.17, "PBEsol on the mesh": 3.41}, "η_in_HSE06": 0.49, "notes_on_the_results": {"caution": ["Between the one k-point and the mesh, PBEsol differs by over a third in this shell's quadrupole coupling, so every method is rough there."]}}, {"nucleus": "⁷⁵As", "count": 1, "place_Å": "2.80 2.83 4.25", "from_the_nearest_atom_with_the_most_spin_Å": 4.06, "neighbours": "4 Ga at 2.46 to 2.48 Å", "spin_on_each_atom": {"HSE06": 0.044, "DD-PBE0": 0.041, "r²SCAN": 0.042, "PBEsol": 0.037, "PBEsol on the mesh": 0.029}, "spin_in_its_sphere_in_HSE06": {"s": 0.001, "p": 0.026}, "isotropic_a_MHz": {"HSE06": 16.4, "DD-PBE0": 11.1, "r²SCAN": 20.0, "PBEsol": 13.0, "PBEsol on the mesh": 10.5}, "axial_b_MHz": {"HSE06": 17.8, "DD-PBE0": 16.7, "r²SCAN": 17.3, "PBEsol": 14.9, "PBEsol on the mesh": 10.8}, "principal_values_in_HSE06_MHz": [52.0, -1.89, -0.93], "axis_of_b_in_HSE06": "0.37 0.69 0.62", "quadrupole_coupling_eQVzz/h_MHz": {"HSE06": 24.4, "DD-PBE0": 20.2, "r²SCAN": 20.8, "PBEsol": 16.4, "PBEsol on the mesh": 14.6}, "η_in_HSE06": 0.47}], "agreement_between_methods": {"about": "Each is against HSE06. The overlap is 1 − Σ|s − s′|/Σ(|s| + |s′|) over all atoms, and is 1 where their spins are the same. The counts and the mean are over the shells above that have a principal value of 5 MHz or more in HSE06, and the mean is of the changes' sizes, in the principal value whose axis lies nearest to that of HSE06's largest.", "DD-PBE0": {"overlap_of_the_atoms'_spins": 0.89, "shells_with_the_same_sign_of_a": "8 of 8", "same_strongest_shell": true, "mean_change_in_the_largest_principal_value_percent": 19}, "r²SCAN": {"overlap_of_the_atoms'_spins": 0.91, "shells_with_the_same_sign_of_a": "8 of 8", "same_strongest_shell": true, "mean_change_in_the_largest_principal_value_percent": 15}, "PBEsol": {"overlap_of_the_atoms'_spins": 0.79, "shells_with_the_same_sign_of_a": "8 of 8", "same_strongest_shell": true, "mean_change_in_the_largest_principal_value_percent": 31}}, "host_crystal": {"space_group": "F-43m", "primitive_cell_Å": ["2.8340 -2.8341 0.0000", "-2.8340 0.0000 -2.8340", "2.8340 2.8341 0.0000"], "supercell_matrix": [[3, 6, 3], [3, 0, 3], [3, 0, -3]], "nearest_image_Å": 17}, "run_times": ["a rough start in PBEsol or PBEsol+U, an HSE06 relaxation, and the couplings in HSE06 and then in the three other methods, and in PBEsol on a mesh, in VASP (215 atoms): 6,416 s on 32 vCPUs (Intel Xeon)."]}